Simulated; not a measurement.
{"material": "amorphous Al₂O₃", "defect": "Rh in place of Al", "method": "These results are calculated by density functional theory, in the hybrid HSE06 unless a key names another functional. The film is modelled by 6 periodic cells, with no surface, which were chosen from 8 for a low energy and a wide gap. First the learned potential PET-MAD-S 1.6 quenched them from the melt at about 60 K/ps, with springs to keep hot anions from pairing. r²SCAN then aged each by keeping whichever of over 100 local disturbances lowered it, and r²SCAN+rVV10 relaxed it to zero stress. Plain r²SCAN then relaxed its atoms once more. Each site is a random Al atom of a cell. The film only relaxes about the defect, and isn't melted or annealed with it, so an impurity that was there during growth may be bonded otherwise. Our plane-wave PAW DFT code relaxed each charge at fixed volume and spin, first in r²SCAN (500 eV) from distorted starts and from the neighbouring charges' structures, and then in HSE06 (450 eV) from the best of those, at the k-point (¼, ¼, ¼), with Γ too for the band edges. Spin–orbit coupling and zero-point motion are left out. Charged cells have Kumagai and Oba's correction, and vertical levels that of Gake et al., both in our own code, with the film's dielectric constants from perturbation theory in r²SCAN, at Γ in one to three of its cells.", "known_error": "In our tests, mostly on vacancies, H and main-group guests in oxides and nitrides, a site's thermodynamic level in HSE06 moved by 0.05 eV in VASP at the same structures (root mean square), by 0.2 in a cell four times as large, and by 0.2 with 60% more starts, which moved a mean of six sites by 0.1. Most hardly moved, and a few by 1 eV or more. Those starts moved HSE06's vertical levels by 0.4 eV, and formation energies in both HSE06 and r²SCAN by 0.2, apart from two sites in Si₃N₄. Where we compared them, HSE06's gaps of such cells lay from about 1.5 eV under measured ones (SiO₂ and AlN) to about 1 over (Nb₂O₅), so whether a level near an edge is in a real film's gap isn't settled.", "check_against_measurements": "In HSE06, eleven vertical levels in amorphous oxides were 0.9 eV from measured absorption, photoemission and detrapping energies (root mean square), which misses our bar of 0.6, though an absorption also has the attraction that these leave out. The error in a change was 1.2 eV, against 2.1 for predicting none. HSE06's thermodynamic levels in two silicate glasses failed against redox potentials in melts: under 80% of pairs were in order, and changes were worse than predicting none. A melt compensates each charge and these cells don't, and the errors follow the defect's charge, by about 1 eV for each unit.", "definitions": "A level is the Fermi level at which two relaxed charges are equal in energy, whatever barrier lies between them. A vertical level keeps the atoms of its first charge, and has no attraction between electron and hole. Each method's edges are its own highest filled and lowest empty levels of the same cell with nothing added. They can be tail states, and they and the film's own traps can lie on the miscoordinated atoms that a fast quench leaves. U is the level at which a charge gains an electron less that at which it loses one. It is given only at sites where every carrier is on or beside the defect, and the spin on the Rh changes in both steps with no bond between anions made or broken, so its mean needn't be the difference of the mean levels. A carrier counts as spread if under about half of it lies in a sphere of 15 atoms' volume. So small a cell can't hold a shallow, hydrogen-like state. A state with no unpaired electron is spin-restricted. Each method has its own state of each charge, which is the lowest that it found, except that one with a spread carrier has to be 0.7 eV lower to count, and one with a carrier trapped elsewhere 0.5 eV. Charges that weren't tried can be lower, as the film itself can trap further carriers. A bond is any contact within 0.45 Å of the covalent radii's sum that no third atom bridges at over 80°. Formation energies have the Fermi level at the method's own valence edge, and exchange atoms with fcc Rh and fcc Al. They leave out what the glass itself gained, where undoing the defect shows a gain. If the Rh held all the change, its formal valence would be the charge plus 3. An atom's spin or share is that in its Voronoi cell.", "charges_tried": ["+1", "0", "−1", "−2"], "site": "6 of 6", "place_angstrom": [7.06, 4.31, 7.69], "bonds_of_the_Al_that_was_there_in_r2scan": "O at 1.82, O at 1.83, O at 1.84, O at 1.86, O at 1.88 Å", "the_host_cells_atoms_by_number_of_bonds_in_r2scan": {"Al": {"4": 23, "5": 18, "6": 3}, "O": {"2": 2, "3": 60, "4": 4}}, "structure_before_relaxing_made_from_the_r2scan_host": {"lattice_angstrom": [[10.379, -0.126, -0.168], [-0.122, 10.994, 0.298], [-0.164, 0.294, 10.325]], "positions_angstrom": {"Al1": [9.37, 5.5, 9.98], "Al2": [4.65, 4.14, 8.92], "Al3": [6.24, 9.67, 0.53], "Al4": [5.31, 1.0, 8.33], "Al5": [2.15, 4.43, 6.67], "Al6": [9.16, 10.41, 7.39], "Al7": [10.15, 7.38, 1.06], "Al8": [6.72, 7.25, 6.27], "Al9": [5.57, 5.66, 3.26], "Al10": [0.75, 8.6, 6.04], "Al11": [1.83, 10.7, 7.97], "Al12": [3.55, 9.36, 9.43], "Al13": [1.16, 7.33, 8.89], "Al14": [2.05, 1.73, 5.33], "Al15": [7.47, 1.43, 6.8], "Al16": [10.28, 11.08, 3.56], "Al17": [8.65, 8.2, 3.78], "Al18": [3.04, 5.98, 4.01], "Al19": [3.95, 3.55, 1.84], "Al20": [4.0, 6.62, 7.93], "Al21": [2.92, 0.42, 2.65], "Al22": [7.67, 2.97, 0.29], "Al23": [0.22, 1.63, 0.87], "Al24": [8.01, 4.48, 5.14], "Al25": [8.55, 0.62, 9.44], "Al26": [1.61, 8.7, 3.57], "Al27": [1.1, 4.72, 2.21], "Al28": [7.91, 8.29, 9.04], "Al29": [9.87, 2.8, 3.22], "Al30": [7.86, 5.78, 2.03], "Al31": [0.35, 6.05, 4.68], "Al32": [4.38, 8.55, 2.34], "Al33": [7.7, 0.39, 2.15], "Al34": [0.78, 10.07, 10.88], "Al35": [10.03, 5.36, 7.37], "Al36": [4.69, 3.72, 5.64], "Al37": [6.99, 10.04, 4.84], "Al38": [2.98, 2.4, 10.17], "Al39": [3.97, 9.02, 6.15], "Al40": [5.11, 0.81, 4.88], "Al41": [5.52, 6.89, 0.17], "Al42": [6.58, 2.65, 3.2], "Al43": [0.52, 2.28, 8.1], "O44": [4.55, 5.19, 4.71], "O45": [7.18, 8.22, 4.81], "O46": [6.41, 8.48, 9.95], "O47": [0.77, 9.97, 4.61], "O48": [6.97, 5.53, 6.29], "O49": [1.69, 1.3, 7.05], "O50": [0.57, 3.09, 1.83], "O51": [8.92, 2.34, 10.09], "O52": [8.6, 4.95, 8.4], "O53": [5.81, 9.51, 2.21], "O54": [10.44, 4.52, 3.46], "O55": [5.61, 1.06, 6.58], "O56": [8.2, 3.13, 3.87], "O57": [7.76, 3.13, 6.46], "O58": [5.17, 9.98, 5.28], "O59": [2.89, 7.78, 8.69], "O60": [2.81, 4.63, 2.67], "O61": [3.76, 3.77, 0.11], "O62": [8.71, 7.18, 10.12], "O63": [7.9, 10.87, 6.22], "O64": [0.64, 3.85, 7.33], "O65": [8.39, 4.48, 0.94], "O66": [7.63, 10.67, 0.83], "O67": [3.2, 5.08, 7.87], "O68": [5.5, 3.97, 2.48], "O69": [1.29, 2.3, 9.73], "O70": [0.74, 8.18, -0.24], "O71": [4.92, 7.58, 6.72], "O72": [1.93, 5.6, 5.42], "O73": [5.42, 2.56, 4.56], "O74": [4.33, 7.06, 3.25], "O75": [9.32, 1.2, 2.35], "O76": [6.41, 3.8, 9.38], "O77": [3.05, 9.62, 2.83], "O78": [6.94, 1.99, 1.59], "O79": [3.31, 0.85, 4.36], "O80": [7.06, 1.18, 8.53], "O81": [4.19, 8.06, 0.6], "O82": [9.46, 1.14, 7.66], "O83": [2.98, 3.16, 5.77], "O84": [8.5, 10.0, 3.59], "O85": [2.47, 8.45, 5.41], "O86": [6.21, 6.28, 1.62], "O87": [0.34, 5.85, 1.19], "O88": [2.14, 10.47, 9.74], "O89": [10.05, 7.63, 4.68], "O90": [1.61, 6.89, 3.4], "O91": [10.93, 8.78, 1.91], "O92": [3.58, 1.74, 1.61], "O93": [5.32, 3.91, 7.24], "O94": [10.02, 11.2, 10.48], "O95": [4.12, 2.17, 8.88], "O96": [3.39, 10.0, 7.56], "O97": [0.5, 5.73, 9.14], "O98": [4.87, 10.58, 9.69], "O99": [1.16, 11.48, 2.37], "O100": [6.63, 0.63, 3.67], "O101": [5.1, 6.08, 9.18], "O102": [7.79, 7.94, 7.4], "O103": [0.53, 7.24, 7.24], "O104": [0.4, 9.88, 7.29], "O105": [7.31, 5.49, 3.72], "O106": [0.53, 1.77, 4.43], "O107": [8.49, 9.93, 8.92], "O108": [8.81, 7.24, 2.33], "O109": [9.52, 5.26, 5.68], "Rh110": [7.06, 4.31, 7.69]}}, "gap_in_hse06_ev": 5.28, "gap_in_r2scan_ev": 4.16, "levels": [{"charges": "+1/0", "above_valence_edge_in_hse06_ev": 1.63, "below_conduction_edge_in_hse06_ev": 3.65, "above_valence_edge_in_r2scan_ev": 1.09}, {"charges": "0/−1", "above_valence_edge_in_hse06_ev": 3.66, "below_conduction_edge_in_hse06_ev": 1.61, "above_valence_edge_in_r2scan_ev": 2.89}, {"charges": "−1/−2", "above_valence_edge_in_hse06_ev": 5.53, "below_conduction_edge_in_hse06_ev": -0.25, "above_valence_edge_in_r2scan_ev": 4.59, "notes_on_hse06": ["Here it lies above the conduction edge, so charge −2 is at best metastable."]}], "vertical_levels": [{"from_charge": "+1", "to_charge": "0", "above_valence_edge_in_hse06_ev": 2.6, "below_conduction_edge_in_hse06_ev": 2.67}, {"from_charge": "0", "to_charge": "+1", "above_valence_edge_in_hse06_ev": 0.69, "below_conduction_edge_in_hse06_ev": 4.59}, {"from_charge": "0", "to_charge": "−1", "above_valence_edge_in_hse06_ev": 5.17, "below_conduction_edge_in_hse06_ev": 0.11}, {"from_charge": "−1", "to_charge": "0", "above_valence_edge_in_hse06_ev": 2.28, "below_conduction_edge_in_hse06_ev": 3.0}, {"from_charge": "−2", "to_charge": "−1", "above_valence_edge_in_hse06_ev": 4.02, "below_conduction_edge_in_hse06_ev": 1.26}], "u_by_charge_in_hse06_ev": {"0": 2.04, "−1": 1.86}, "states_in_hse06": [{"charge": "+1", "unpaired_electrons": 1, "carriers": "on or beside the defect", "lowest_of_the_charges_tried_at_fermi_levels": "below 1.63 eV", "formation_energy_in_r2scan_ev": 6.12, "correction_included_in_hse06_ev": 0.41, "bonds_of_the_added_Rh": "O at 1.90, O at 1.90, O at 1.93, O at 1.95, O at 2.00 Å", "atoms_with_most_spin": [{"atom": "Rh110", "spin": 0.67}, {"atom": "O52", "spin": 0.14, "from_the_added_atom_angstrom": 1.9, "bonds": "Al at 1.82, Al at 1.85, Rh at 1.90 Å"}], "other_minima": [{"uncorrected_energy_over_this_in_hse06_ev": 0.76, "unpaired_electrons": 3}], "unpaired_electrons_tried_in_either_method": [1, 3, 5], "starts": {"HSE06": 2, "r²SCAN": 10}, "largest_force_ev_per_angstrom": 0.016, "relaxed_positions_of_atoms_that_moved_over_0.15_angstrom": {"O48": [6.94, 5.56, 6.11], "O57": [7.68, 3.26, 6.48], "O76": [6.31, 3.7, 9.45], "O102": [7.74, 7.78, 7.46], "Rh110": [6.93, 4.54, 7.75]}}, {"charge": "0", "unpaired_electrons": 0, "carriers": "on or beside the defect", "lowest_of_the_charges_tried_at_fermi_levels": "above 1.63 eV and below 3.66 eV", "formation_energy_in_r2scan_ev": 7.2, "bonds_of_the_added_Rh": "O at 1.95, O at 1.98, O at 1.98, O at 1.98, O at 2.03 Å", "other_minima": [{"uncorrected_energy_over_this_in_hse06_ev": 0.37, "unpaired_electrons": 2}], "unpaired_electrons_tried_in_either_method": [0, 2, 4], "starts": {"HSE06": 2, "r²SCAN": 11}, "largest_force_ev_per_angstrom": 0.009, "relaxed_positions_of_atoms_that_moved_over_0.15_angstrom": {"O48": [6.93, 5.57, 6.08], "O76": [6.26, 3.65, 9.49], "O93": [5.14, 3.88, 7.21], "Rh110": [6.89, 4.53, 7.77]}}, {"charge": "−1", "unpaired_electrons": 1, "carriers": "on or beside the defect", "lowest_of_the_charges_tried_at_fermi_levels": "above 3.66 eV", "formation_energy_in_r2scan_ev": 10.09, "correction_included_in_hse06_ev": 0.08, "bonds_of_the_added_Rh": "O at 1.99, O at 2.00, O at 2.04, O at 2.08, O at 2.31 Å", "atoms_with_most_spin": [{"atom": "Rh110", "spin": 0.81}, {"atom": "O57", "spin": 0.1, "from_the_added_atom_angstrom": 2.3, "bonds": "Al at 1.71, Al at 1.81, Rh at 2.31 Å"}], "unpaired_electrons_tried_in_either_method": [1, 3], "starts": {"HSE06": 1, "r²SCAN": 13}, "largest_force_ev_per_angstrom": 0.04, "relaxed_positions_of_atoms_that_moved_over_0.15_angstrom": {"O48": [6.93, 5.53, 6.06], "O57": [7.75, 3.06, 6.24], "O76": [6.19, 3.66, 9.59], "O93": [5.12, 3.84, 7.24], "Rh110": [6.9, 4.5, 7.83]}}, {"charge": "−2", "unpaired_electrons": 0, "carriers": "on or beside the defect", "formation_energy_in_r2scan_ev": 14.68, "correction_included_in_hse06_ev": 0.61, "bonds_of_the_added_Rh": "O at 2.01, O at 2.03, O at 2.04, O at 2.11 Å", "other_minima": [{"uncorrected_energy_over_this_in_hse06_ev": 0.48, "unpaired_electrons": 2, "carriers": "some trapped elsewhere in the film"}], "unpaired_electrons_tried_in_either_method": [0, 2, 4], "starts": {"HSE06": 2, "r²SCAN": 12}, "largest_force_ev_per_angstrom": 0.034, "relaxed_positions_of_atoms_that_moved_over_0.15_angstrom": {"Al2": [4.61, 4.3, 8.95], "O48": [6.89, 5.47, 6.02], "O52": [8.67, 5.11, 8.43], "O56": [8.23, 3.19, 3.65], "O57": [7.93, 2.91, 6.09], "O61": [3.63, 3.69, 0.03], "O76": [6.13, 3.69, 9.64], "O93": [5.08, 3.71, 7.27], "O95": [3.9, 1.88, 8.82], "O101": [4.77, 6.13, 9.46], "Rh110": [6.78, 4.62, 7.86]}}]}